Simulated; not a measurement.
{"subject": "a clean grain boundary", "material": "Ag (fcc)", "boundary": "Σ3 (11-1)/(-1-15)[1-10] asymmetric tilt boundary", "method": "Plane-wave PAW DFT in our DFT code, at 0 K, without vibrations or spin–orbit coupling. The cell is a periodic bicrystal of 36 atoms, with two equivalent boundaries about 14 Å apart. r²SCAN relaxed its atoms (to 0.01 eV/Å, from a shaken start in place of the program's test for saddles) and its third vector, with the other two held at r²SCAN's bulk lattice. The boundary's energy is the bicrystal's excess over the perfect crystal, on the same k-points in the plane. The work of separation is the energy to part one boundary into two faces in the same repeat, so it has no plastic work and no larger reconstruction. The faces are as the cut leaves them, and may keep part of the boundary. r²SCAN relaxed the faces on a coarser mesh, and their energy is on the bicrystal's. The values in PBEsol and RPBE are single points on r²SCAN's structures, scaled evenly to each method's own bulk volume. The bicrystal's mesh has 208 k-points, a Gaussian smearing of 0.15 eV is extrapolated to none, and the smooth cutoff's middle is 450 eV in r²SCAN, 450 eV in PBEsol and 450 eV in RPBE. The search for lower electronic states was on for these energies.", "search": "Potentials only proposed the structures. 18,865 trials, many with annealing, varied the grains' slide and the boundary's number of atoms, in repeats of up to 3 coincidence cells. Most ran on the learned potential NEP89, and the learned potential PET-MAD ranked the best. The first two searches, which were independent, ended on the same energy. r²SCAN relaxed 5 candidates, and this is the lowest that ended soundly, or the simplest within 0.003 J/m² plus 0.7% of it. The cut is the weakest that the potential found among 18 flat and wavy ones, with the two weakest compared in r²SCAN.", "lab_check": "This sort missed its lab check, of clean boundaries in metals. The median of three of our higher-energy boundaries stood for a polycrystal. The energies were measured hot, and ours are at 0 K. Works of separation are unchecked.", "our_tests": "These are of samples from all our crystals. Of 62 boundaries searched again, about three times as long and from other seeds, 4 fell by 3 to 5% in energy and no other by over 1%. In 30, grains 1.7 times as thick changed the energy by 1.3% on average (at most 6.5%), and the excess volume by 0.03 Å (10% of its mean). Relaxing 13 again, with no symmetry and the program's own tolerances and test for saddles, left 12 within 0.5%, while one grain of the other transformed. On six, VASP's r²SCAN was within 3% of our DFT code's in the work of separation, and in the energy within 4%, or 0.003 J/m² for a twin of 0.02.", "doubts": ["Some of these results are doubtful; see the notes after them."], "geometry": {"disorientation_deg": 60.0, "lower_grain's_directions": {"x": "[1-10]", "y": "[-1-1-2]"}, "r²SCAN_lattice_constants_A": [4.105, 4.105, 4.105], "in_series": ["the misorientation of the (111) twin, on other planes through [1-10], at 70.5° (the plane's inclination to (111))"]}, "boundary_energy_J_m2": {"r²SCAN": 0.434, "PBEsol": 0.522, "RPBE": 0.345}, "work_of_separation_J_m2": {"r²SCAN": 1.57, "PBEsol": 1.71, "RPBE": 0.88}, "agreement": "The methods agree on the sign of the boundary's energy, and span 41% of r²SCAN's value. The methods agree on the sign of the work of separation, and span 53% of r²SCAN's value.", "r²SCAN_plain_faces": {"about": "r²SCAN relaxed the perfect crystal's slab, 14 Å thick or more and in its smallest repeat, at the flat cut on this plane that the potential found weakest. Where the grains' planes differ, it's the mean of their two slabs. The work to those faces is the work of that cleaving less the boundary's energy.", "work_of_cleaving_the_perfect_crystal_J_m2": 2.02, "work_of_separation_to_those_faces_J_m2": 1.59}, "r²SCAN_form": {"about": "A bond joins atoms within 3.5 Å. An atom is disturbed if its nearest shells, of twelve or more atoms, lie, as a root mean square, over a tenth of the shortest bond from their places in either grain. A hole's radius is the distance from its middle to the nearest nucleus. Counts are for one boundary.", "excess_volume_A3_per_A2": 0.14, "repeat_in_coincidence_cells": 1, "repeat's_area_A2": 21.9, "the_boundary's_plane_is": "no mirror or glide plane", "disturbed_atoms_per_nm2": 59.4, "net_bonds_missing_per_nm2": 4.6, "bonds_cut_in_separation_per_nm2": 41.1, "shortest_distances_A": {"bicrystal": {"Ag–Ag": 2.72}, "bulk": {"Ag–Ag": 2.9}}, "roomiest_hole's_radius_A": {"bicrystal": 2.17, "bulk": 2.05}}, "r²SCAN_sites": {"about": "The 12 most disturbed of the boundary's unlike sites, and then the bulk's.", "columns": ["element", "height_over_the_boundary_A", "in_each_repeat", "bonds", "shortest_bond_A", "mean_bond_A", "voronoi_volume_A3", "bader_charge_e"], "rows": [["Ag", -0.94, 1, 12, 2.82, 2.94, 17.9, 0.01], ["Ag", -1.1, 1, 12, 2.82, 2.91, 17.2, 0.0], ["Ag", -1.08, 1, 12, 2.86, 2.9, 17.3, 0.0], ["Ag", 1.2, 1, 11, 2.78, 2.89, 17.8, 0.0], ["Ag", 1.67, 1, 13, 2.87, 3.03, 18.8, 0.01], ["Ag", 1.26, 1, 12, 2.79, 2.92, 17.3, -0.02], ["Ag", 3.44, 1, 10, 2.76, 2.81, 17.0, -0.02], ["Ag", -3.44, 1, 12, 2.89, 2.9, 17.3, 0.0], ["Ag", -3.43, 1, 12, 2.86, 2.9, 17.2, 0.0], ["Ag", -3.37, 1, 12, 2.86, 2.91, 17.5, 0.0], ["Ag", 3.81, 1, 11, 2.72, 2.89, 17.7, 0.0], ["Ag", 4.41, 1, 13, 2.72, 3.01, 18.2, 0.01], ["Ag", "bulk", null, 12, 2.9, 2.9, 17.3, 0.0]]}, "r²SCAN_other_forms": [{"repeat_in_coincidence_cells": 1, "boundary_energy_J_m2": 0.446, "excess_volume_A3_per_A2": 0.25}, {"repeat_in_coincidence_cells": 1, "boundary_energy_J_m2": 0.457, "excess_volume_A3_per_A2": 0.27}], "r²SCAN_structure": {"about": "The relaxed bicrystal, in Cartesian Å. One boundary lies at z = 14.36, and the other at about 0.", "cell": [[2.903, 0.0, 0.0], [1.451, 7.541, 0.0], [1.451, 1.86, 28.724]], "atoms": ["Ag 2.90 5.88 1.34", "Ag 1.45 3.32 1.48", "Ag 2.90 0.79 1.51", "Ag 1.45 5.03 3.78", "Ag 2.90 7.52 3.84", "Ag 2.90 2.51 3.85", "Ag 2.90 5.86 6.19", "Ag 1.45 3.36 6.20", "Ag 2.90 0.84 6.21", "Ag 4.35 6.71 8.56", "Ag 2.90 4.19 8.57", "Ag 1.45 1.69 8.58", "Ag 1.45 5.03 10.92", "Ag 2.90 7.56 10.93", "Ag 2.90 2.51 10.99", "Ag 4.35 6.76 13.26", "Ag 2.90 4.22 13.28", "Ag 1.45 1.66 13.43", "Ag 2.90 6.03 15.56", "Ag 1.45 3.42 15.63", "Ag 4.35 8.51 16.03", "Ag 2.90 4.39 17.81", "Ag 2.90 7.13 18.17", "Ag 1.45 2.24 18.77", "Ag 4.35 5.33 20.00", "Ag 4.35 8.03 20.56", "Ag 2.90 3.21 21.16", "Ag 2.90 6.19 22.33", "Ag 2.90 8.91 22.93", "Ag 4.35 4.08 23.49", "Ag 4.35 7.16 24.73", "Ag 2.90 2.28 25.32", "Ag 2.90 5.02 25.69", "Ag 2.90 8.43 27.46", "Ag 4.35 5.98 27.87", "Ag 2.90 3.38 27.93"]}, "notes_on_the_results": {"doubts": ["Few or none of the search's random starts led straight to this form, so a lower one may well exist.", "A lower candidate was set aside, since its grains had distorted to their middles or its relaxation hadn't ended.", "The grains are distorted even in their middles (an atom's neighbours lie up to 0.25 Å from their places), so the two boundaries interact. ", "Its other forms may differ from it only in their grains' thickness.", "72% of the cell's atoms fit neither grain, so this is a wide layer, perhaps of another phase, whose energy needn't be a sharp boundary's and may depend on the cell."]}, "run_times": ["search for the boundary's low forms, on the learned potential NEP89 (in LAMMPS) and the learned potential PET-MAD, 6 runs: 515 to 1,077 s each on 16 vCPUs (AMD EPYC, Intel Xeon).", "r²SCAN relaxation of the bulk, in our DFT code (1 atoms): 17 s on 16 vCPUs (AMD EPYC).", "r²SCAN relaxation of one form of the boundary, with single points of it and of the perfect crystal, in our DFT code, 4 runs (36 to 39 atoms): 310 to 724 s each on 16 vCPUs (AMD EPYC 9755, Intel Xeon).", "r²SCAN relaxation of one form of the boundary, with single points of it and of the perfect crystal, in our DFT code (34 atoms): 599 s on 8 vCPUs (Intel Xeon).", "r²SCAN single points of the bicrystal and the perfect crystal, in our DFT code, 3 runs (18 to 36 atoms): 1,833 to 2,145 s each on 16 vCPUs (AMD EPYC, Intel Xeon, Intel Xeon Platinum 8259CL).", "search for the weakest cut, on the learned potential PET-MAD (36 atoms): 65 s on 16 vCPUs (AMD EPYC).", "r²SCAN relaxation and single point of the cleaved cell, in our DFT code, 2 runs (36 atoms): 667 to 741 s each on 16 vCPUs (AMD EPYC 9755, Intel Xeon 6975P-C).", "PBEsol relaxation of the bulk, in our DFT code (1 atoms): 20 s on 16 vCPUs (AMD EPYC).", "PBEsol single points of the bicrystal and the perfect crystal, in our DFT code (36 atoms): 2,149 s on 16 vCPUs (Intel Xeon Platinum 8259CL).", "PBEsol single point of the cleaved cell, in our DFT code (36 atoms): 251 s on 16 vCPUs (Intel Xeon).", "RPBE relaxation of the bulk, in our DFT code (1 atoms): 13 s on 16 vCPUs (AMD EPYC).", "RPBE single points of the bicrystal and the perfect crystal, in our DFT code (36 atoms): 2,072 s on 16 vCPUs (AMD EPYC 9755).", "RPBE single point of the cleaved cell, in our DFT code (36 atoms): 594 s on 16 vCPUs (Intel Xeon).", "search for the perfect crystal's weakest flat cut, on the learned potential PET-MAD (6 atoms): 27 s on 8 vCPUs (AMD EPYC).", "r²SCAN relaxation and single point of the cleaved cell, in our DFT code, 2 runs (6 to 18 atoms): 95 to 537 s each on 8 vCPUs (Intel Xeon)."]}